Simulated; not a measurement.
{"formula": "Mg2Cr2O7", "space_group": "C2/m", "property": "band gap", "method": {"name": "HSE06, without phonons or spin–orbit coupling", "program": "dft", "known_error": "In our tests on 44 magnetic insulators of 3d metals, HSE06 missed the measured gap, mostly an edge of absorption, by 0.7 eV on average, and was usually too wide."}, "notes": ["The least direct gap is taken within one spin.", "HSE06 can hold up moments and open a false gap in a compound that is really a metal, as many with one d electron or a mixed valence are.", "Coordinates of k are in the reciprocal axes of the conventional cell.", "The remaining notes are on the crystal's structure and ground state.", "r²SCAN+U can choose the wrong magnetic order, or give one to a crystal that really has none."], "caution": "The crystal's structure or ground state is in some doubt; see the notes after the results.", "values": {"band_gap_eV": 0.99, "gap_type": "indirect", "valence_top_at": "zone-boundary point k = (0, 1, 0)", "conduction_bottom_at": "Γ", "least_direct_gap_eV": 1.03, "least_direct_gap_at": "Γ", "sizes_of_the_largest_moments_within_atomic_spheres_μB": {"Cr": 0.95, "O": 0.34}}, "structure": {"cell": {"a": 6.109, "b": 8.725, "c": 4.924, "beta": 100.74}, "sites": [["Mg", "4g", 0, 0.3161, 0], ["Cr", "4i", 0.2511, 0, 0.3893], ["O", "2c", 0, 0, 0.5], ["O", "4i", 0.4227, 0, 0.7191], ["O", "8j", 0.2258, 0.1638, 0.2032]], "relaxed_in": "r²SCAN+U (U = 1 eV on Cr)", "starting_structure": "a calculated one from the Alexandria database"}, "ground_state": {"method": "r²SCAN+U", "program": "dft", "energy_above_hull_meV_per_atom": 80, "band_gap_eV": 0.42, "magnetic_order": "ferromagnetic", "kind_of_order_is_decided_in_this_method": false}, "notes_on_the_results": {"notes": ["Both edges belong to the majority spin.", "The remaining notes are on the crystal's structure and ground state.", "The crystal's relaxation moved far from the starting structure.", "The crystal's relaxation began in space group C2/c with 22 atoms in the primitive cell, and ended within 0.03 Å of the higher symmetry of space group C2/m.", "Another structure of this formula, one built by analogy with a form of Mg₂V₂O₇, in space group P-1, lies 33 meV per atom below the crystal.", "The magnetic order is undecided, since the lowest states are too close to rank with confidence."]}, "run_times": {"this_property": ["HSE06 single point with band energies, 2 runs (11 atoms, 75 k-points, bands at 5 k-points, spin-polarised): 36 to 55 s each on 16 vCPUs (Intel Xeon).", "PBEsol+U single point, 5 runs (11 atoms, 3×3×3 k-mesh, spin-polarised): 7 to 20 s each on 4 vCPUs (Intel Xeon), summing to 55 s.", "PBEsol+U search for the lowest filling of the orbitals (11 atoms, 3×3×3 k-mesh, spin-polarised, light settings): 72 s on 4 vCPUs (Intel Xeon).", "Together these used 33 vCPU-minutes."]}}